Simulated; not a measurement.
{"series": "A molecule breaks one of a surface atom's bonds (the etchant: H₂O; the proton's relay: none; the atom's end groups: F₃; the atom's bonds to the solid: 1; the earlier steps: 2 × F₂; the kind of bond: one to the solid)", "what_changes": "the surface and its site", "about": "These values are gathered from the members' own records, and the series may have further members that aren't given here. A pair of members is compared in the methods that have both. The methods disagree on it if two put it in opposite orders, each by more than any stated margin, and it's otherwise too close to tell if one is within that margin. Signs are counted likewise. A percentage is null where the mean size is within the margin. Agreement between methods doesn't show that they're right.", "quantities": [{"quantity": "the barrier from the lowest earlier minimum on the surface to the saddle, in eV", "methods_and_checks": [{"for": ["Ge(100)-(2×1), with one F on each dimer atom; site 1; (*Ge)GeF₃; bond to *Ge (a back bond)", "Ge(110), with one F on each top Ge atom; site 1; (*Ge)GeF₃; bond to *Ge (a back bond)", "Si(100)-(2×1), with one F on each dimer atom; site 1; (*Si)SiF₃; bond to *Si (a back bond)", "Si(110), with one F on each top Si atom; site 1; (*Si)SiF₃; bond to *Si (a back bond)"], "about": "Plane-wave PAW DFT on slabs in VASP 6.6.1, with no zero-point terms. A learned potential proposed the structures, r²SCAN+rVV10 converged them, and any other method is a single point on those. Where 17 saddles from the same search were set against experiments, mostly for small molecules on silicon and metals, r²SCAN+rVV10's energy from the gas was off by 0.38 eV on average (70% of their mean size), and too low in 16. Against seven measured activation energies of eliminations from silanes, halodisilanes and germanes in the gas, r²SCAN+rVV10 with zero-point terms was off by 0.18 eV on average (8%), and missed our mark on the changes between like reactions (0.28 eV off, or about 100% of their mean size). On those molecules ωB97M-V (7%) and CCSD(T) (5%) met our marks. The highest step of one atom's removal didn't predict the measured activation energies of eight whole etches of Si and SiO₂, and missed our mark. Three of those, all by halogens or their atoms, had a stage for which no path to a stable product was found, and the other five were off by 0.8 eV on average (about 80%). These checks, and any counts of repeated searches, are from calculations in our DFT code, another code. The quickest 26 of 28 steps that were searched afresh in both codes had the same sort of outcome, though in one a search found only a part of the path. Their r²SCAN+rVV10 barriers and other energies differed by a mean 0.018 eV (under 2%), and by at most 0.05 eV but for two reaction energies (0.13 and 0.28 eV), whose searches probably found different products. The other 2 weren't compared. RPBE has no dispersion term, so can put a state that dispersion binds, as it does a large adsorbed molecule, far too high. The methods' agreement is therefore also counted without it. A value “on a cluster” is a hybrid's on the slab, corrected to the named method on a cluster that is cut from it, and so isn't independent of that hybrid's."}, {"for": ["Ge(111), with one F on each top Ge atom; site 1; (*Ge)GeF₃; bond to *Ge (a back bond)", "Si(111), with one F on each top Si atom; site 1; (*Si)SiF₃; bond to *Si (a back bond)"], "about": "Plane-wave PAW DFT on slabs in VASP 6.6.1, with no zero-point terms. A learned potential proposed the structures, r²SCAN+rVV10 converged them, and any other method is a single point on those. Where 17 saddles from the same search were set against experiments, mostly for small molecules on silicon and metals, r²SCAN+rVV10's energy from the gas was off by 0.38 eV on average (70% of their mean size), and too low in 16. Against seven measured activation energies of eliminations from silanes, halodisilanes and germanes in the gas, r²SCAN+rVV10 with zero-point terms was off by 0.18 eV on average (8%), and missed our mark on the changes between like reactions (0.28 eV off, or about 100% of their mean size). On those molecules ωB97M-V (7%) and CCSD(T) (5%) met our marks. The highest step of one atom's removal didn't predict the measured activation energies of eight whole etches of Si and SiO₂, and missed our mark. Three of those, all by halogens or their atoms, had a stage for which no path to a stable product was found, and the other five were off by 0.8 eV on average (about 80%). These checks, and any counts of repeated searches, are from calculations in our DFT code, another code. The quickest 26 of 28 steps that were searched afresh in both codes had the same sort of outcome, though in one a search found only a part of the path. Their r²SCAN+rVV10 barriers and other energies differed by a mean 0.018 eV (under 2%), and by at most 0.05 eV but for two reaction energies (0.13 and 0.28 eV), whose searches probably found different products. The other 2 weren't compared. RPBE has no dispersion term, so can put a state that dispersion binds, as it does a large adsorbed molecule, far too high. The methods' agreement is therefore also counted without it."}], "members": [{"member": "Ge(100)-(2×1), with one F on each dimer atom; site 1; (*Ge)GeF₃; bond to *Ge (a back bond)", "note": "Only a later part of the step has a saddle. Earlier steps left its group in a pit, and the value includes the relief of any strain there."}, {"member": "Ge(110), with one F on each top Ge atom; site 1; (*Ge)GeF₃; bond to *Ge (a back bond)", "note": "Its own record lists a doubt. Its path starts after some of the surface's atoms have changed their bonds, whose barrier wasn't calculated. Earlier steps left its group in a pit, and the value includes the relief of any strain there.", "r²SCAN+rVV10": 0.97, "HSE06-D3(BJ)": 1.0, "rev-vdW-DF2": 0.83, "RPBE": 0.47, "ωB97M-V on a cluster": 1.06}, {"member": "Ge(111), with one F on each top Ge atom; site 1; (*Ge)GeF₃; bond to *Ge (a back bond)", "note": "Its own record lists a doubt. In the surface before the step F76 lies 2.4 Å under Ge46, where it may not get directly from the gas. Earlier steps left its group in a pit, and the value includes the relief of any strain there.", "r²SCAN+rVV10": 0.95, "HSE06-D3(BJ)": 0.83, "rev-vdW-DF2": 0.84, "RPBE": 0.49}, {"member": "Si(100)-(2×1), with one F on each dimer atom; site 1; (*Si)SiF₃; bond to *Si (a back bond)", "note": "Only a later part of the step has a saddle. Earlier steps left its group in a pit, and the value includes the relief of any strain there."}, {"member": "Si(110), with one F on each top Si atom; site 1; (*Si)SiF₃; bond to *Si (a back bond)", "note": "Earlier steps left its group in a pit, and the value includes the relief of any strain there.", "r²SCAN+rVV10": 0.85, "CCSD(T) on a cluster": 0.98, "HSE06-D3(BJ)": 0.86, "rev-vdW-DF2": 0.86, "RPBE": 1.22, "ωB97M-V on a cluster": 0.89}, {"member": "Si(111), with one F on each top Si atom; site 1; (*Si)SiF₃; bond to *Si (a back bond)", "note": "Its own record lists a doubt. In the surface before the step F74 lies 2.4 Å under Si46, where it may not get directly from the gas. Earlier steps left its group in a pit, and the value includes the relief of any strain there.", "r²SCAN+rVV10": 0.58, "HSE06-D3(BJ)": 0.5, "rev-vdW-DF2": 0.5}]}, {"quantity": "the largest rise on the whole way from the reactants to the products, any desorption included, in eV", "methods_and_checks": [{"for": ["Ge(100)-(2×1), with one F on each dimer atom; site 1; (*Ge)GeF₃; bond to *Ge (a back bond)", "Ge(110), with one F on each top Ge atom; site 1; (*Ge)GeF₃; bond to *Ge (a back bond)", "Si(100)-(2×1), with one F on each dimer atom; site 1; (*Si)SiF₃; bond to *Si (a back bond)", "Si(110), with one F on each top Si atom; site 1; (*Si)SiF₃; bond to *Si (a back bond)"], "about": "Plane-wave PAW DFT on slabs in VASP 6.6.1, with no zero-point terms. A learned potential proposed the structures, r²SCAN+rVV10 converged them, and any other method is a single point on those. Where 17 saddles from the same search were set against experiments, mostly for small molecules on silicon and metals, r²SCAN+rVV10's energy from the gas was off by 0.38 eV on average (70% of their mean size), and too low in 16. Against seven measured activation energies of eliminations from silanes, halodisilanes and germanes in the gas, r²SCAN+rVV10 with zero-point terms was off by 0.18 eV on average (8%), and missed our mark on the changes between like reactions (0.28 eV off, or about 100% of their mean size). On those molecules ωB97M-V (7%) and CCSD(T) (5%) met our marks. The highest step of one atom's removal didn't predict the measured activation energies of eight whole etches of Si and SiO₂, and missed our mark. Three of those, all by halogens or their atoms, had a stage for which no path to a stable product was found, and the other five were off by 0.8 eV on average (about 80%). These checks, and any counts of repeated searches, are from calculations in our DFT code, another code. The quickest 26 of 28 steps that were searched afresh in both codes had the same sort of outcome, though in one a search found only a part of the path. Their r²SCAN+rVV10 barriers and other energies differed by a mean 0.018 eV (under 2%), and by at most 0.05 eV but for two reaction energies (0.13 and 0.28 eV), whose searches probably found different products. The other 2 weren't compared. RPBE has no dispersion term, so can put a state that dispersion binds, as it does a large adsorbed molecule, far too high. The methods' agreement is therefore also counted without it. A value “on a cluster” is a hybrid's on the slab, corrected to the named method on a cluster that is cut from it, and so isn't independent of that hybrid's."}, {"for": ["Ge(111), with one F on each top Ge atom; site 1; (*Ge)GeF₃; bond to *Ge (a back bond)", "Si(111), with one F on each top Si atom; site 1; (*Si)SiF₃; bond to *Si (a back bond)"], "about": "Plane-wave PAW DFT on slabs in VASP 6.6.1, with no zero-point terms. A learned potential proposed the structures, r²SCAN+rVV10 converged them, and any other method is a single point on those. Where 17 saddles from the same search were set against experiments, mostly for small molecules on silicon and metals, r²SCAN+rVV10's energy from the gas was off by 0.38 eV on average (70% of their mean size), and too low in 16. Against seven measured activation energies of eliminations from silanes, halodisilanes and germanes in the gas, r²SCAN+rVV10 with zero-point terms was off by 0.18 eV on average (8%), and missed our mark on the changes between like reactions (0.28 eV off, or about 100% of their mean size). On those molecules ωB97M-V (7%) and CCSD(T) (5%) met our marks. The highest step of one atom's removal didn't predict the measured activation energies of eight whole etches of Si and SiO₂, and missed our mark. Three of those, all by halogens or their atoms, had a stage for which no path to a stable product was found, and the other five were off by 0.8 eV on average (about 80%). These checks, and any counts of repeated searches, are from calculations in our DFT code, another code. The quickest 26 of 28 steps that were searched afresh in both codes had the same sort of outcome, though in one a search found only a part of the path. Their r²SCAN+rVV10 barriers and other energies differed by a mean 0.018 eV (under 2%), and by at most 0.05 eV but for two reaction energies (0.13 and 0.28 eV), whose searches probably found different products. The other 2 weren't compared. RPBE has no dispersion term, so can put a state that dispersion binds, as it does a large adsorbed molecule, far too high. The methods' agreement is therefore also counted without it."}], "members": [{"member": "Ge(100)-(2×1), with one F on each dimer atom; site 1; (*Ge)GeF₃; bond to *Ge (a back bond)", "note": "Only a later part of the step has a saddle. Earlier steps left its group in a pit, and the value includes the relief of any strain there."}, {"member": "Ge(110), with one F on each top Ge atom; site 1; (*Ge)GeF₃; bond to *Ge (a back bond)", "note": "Its own record lists a doubt. Its path starts after some of the surface's atoms have changed their bonds, whose barrier wasn't calculated. Earlier steps left its group in a pit, and the value includes the relief of any strain there.", "r²SCAN+rVV10": 0.97, "HSE06-D3(BJ)": 1.0, "rev-vdW-DF2": 0.83, "RPBE": 0.52, "ωB97M-V on a cluster": 1.06}, {"member": "Ge(111), with one F on each top Ge atom; site 1; (*Ge)GeF₃; bond to *Ge (a back bond)", "note": "Its own record lists a doubt. In the surface before the step F76 lies 2.4 Å under Ge46, where it may not get directly from the gas. Earlier steps left its group in a pit, and the value includes the relief of any strain there.", "r²SCAN+rVV10": 1.02, "HSE06-D3(BJ)": 0.83, "rev-vdW-DF2": 0.84, "RPBE": 0.49}, {"member": "Si(100)-(2×1), with one F on each dimer atom; site 1; (*Si)SiF₃; bond to *Si (a back bond)", "note": "Only a later part of the step has a saddle. Earlier steps left its group in a pit, and the value includes the relief of any strain there."}, {"member": "Si(110), with one F on each top Si atom; site 1; (*Si)SiF₃; bond to *Si (a back bond)", "note": "Earlier steps left its group in a pit, and the value includes the relief of any strain there.", "r²SCAN+rVV10": 0.85, "CCSD(T) on a cluster": 0.98, "HSE06-D3(BJ)": 0.86, "rev-vdW-DF2": 0.86, "RPBE": 1.22, "ωB97M-V on a cluster": 0.89}, {"member": "Si(111), with one F on each top Si atom; site 1; (*Si)SiF₃; bond to *Si (a back bond)", "note": "Its own record lists a doubt. In the surface before the step F74 lies 2.4 Å under Si46, where it may not get directly from the gas. Earlier steps left its group in a pit, and the value includes the relief of any strain there.", "r²SCAN+rVV10": 0.58, "HSE06-D3(BJ)": 0.5, "rev-vdW-DF2": 0.56, "RPBE": 0.73}], "agreement": {"margin": 0.03, "all methods but RPBE and ωB97M-V on a cluster and CCSD(T) on a cluster": {"on_each_member's_sign": {"agree": 4, "disagree": 0}, "on_each_pair's_order": {"agree": 3, "disagree": 1, "too_close_to_tell": 2}}, "all methods": {"on_each_member's_sign": {"agree": 4, "disagree": 0}, "on_each_pair's_order": {"agree": 1, "disagree": 5}}, "HSE06-D3(BJ) against r²SCAN+rVV10": {"on_each_member's_sign": {"agree": 4, "disagree": 0}, "on_each_pair's_order": {"agree": 4, "disagree": 1, "too_close_to_tell": 1}, "mean_difference": -0.0575, "mean_absolute_difference_as_percent_of_the_mean_size": 9.1, "mean_absolute_difference_in_changes_between_members_as_percent_of_their_mean_size": 52.1}, "rev-vdW-DF2 against r²SCAN+rVV10": {"on_each_member's_sign": {"agree": 4, "disagree": 0}, "on_each_pair's_order": {"agree": 3, "disagree": 0, "too_close_to_tell": 3}, "mean_difference": -0.0825, "mean_absolute_difference_as_percent_of_the_mean_size": 10.2, "mean_absolute_difference_in_changes_between_members_as_percent_of_their_mean_size": 47.9}, "RPBE against r²SCAN+rVV10": {"on_each_member's_sign": {"agree": 4, "disagree": 0}, "on_each_pair's_order": {"agree": 1, "disagree": 4, "too_close_to_tell": 1}, "mean_difference": -0.115, "mean_absolute_difference_as_percent_of_the_mean_size": 43.9, "mean_absolute_difference_in_changes_between_members_as_percent_of_their_mean_size": 229.2}, "ωB97M-V on a cluster against r²SCAN+rVV10": {"on_each_member's_sign": {"agree": 2, "disagree": 0}, "on_each_pair's_order": {"agree": 1, "disagree": 0}, "mean_difference": 0.065, "mean_absolute_difference_as_percent_of_the_mean_size": 7.1, "mean_absolute_difference_in_changes_between_members_as_percent_of_their_mean_size": 41.7}}}, {"quantity": "the saddle's energy from the gas, in eV", "methods_and_checks": [{"for": ["Ge(100)-(2×1), with one F on each dimer atom; site 1; (*Ge)GeF₃; bond to *Ge (a back bond)", "Ge(110), with one F on each top Ge atom; site 1; (*Ge)GeF₃; bond to *Ge (a back bond)", "Si(100)-(2×1), with one F on each dimer atom; site 1; (*Si)SiF₃; bond to *Si (a back bond)", "Si(110), with one F on each top Si atom; site 1; (*Si)SiF₃; bond to *Si (a back bond)"], "about": "Plane-wave PAW DFT on slabs in VASP 6.6.1, with no zero-point terms. A learned potential proposed the structures, r²SCAN+rVV10 converged them, and any other method is a single point on those. Where 17 saddles from the same search were set against experiments, mostly for small molecules on silicon and metals, r²SCAN+rVV10's energy from the gas was off by 0.38 eV on average (70% of their mean size), and too low in 16. Against seven measured activation energies of eliminations from silanes, halodisilanes and germanes in the gas, r²SCAN+rVV10 with zero-point terms was off by 0.18 eV on average (8%), and missed our mark on the changes between like reactions (0.28 eV off, or about 100% of their mean size). On those molecules ωB97M-V (7%) and CCSD(T) (5%) met our marks. The highest step of one atom's removal didn't predict the measured activation energies of eight whole etches of Si and SiO₂, and missed our mark. Three of those, all by halogens or their atoms, had a stage for which no path to a stable product was found, and the other five were off by 0.8 eV on average (about 80%). These checks, and any counts of repeated searches, are from calculations in our DFT code, another code. The quickest 26 of 28 steps that were searched afresh in both codes had the same sort of outcome, though in one a search found only a part of the path. Their r²SCAN+rVV10 barriers and other energies differed by a mean 0.018 eV (under 2%), and by at most 0.05 eV but for two reaction energies (0.13 and 0.28 eV), whose searches probably found different products. The other 2 weren't compared. RPBE has no dispersion term, so can put a state that dispersion binds, as it does a large adsorbed molecule, far too high. The methods' agreement is therefore also counted without it. A value “on a cluster” is a hybrid's on the slab, corrected to the named method on a cluster that is cut from it, and so isn't independent of that hybrid's."}, {"for": ["Ge(111), with one F on each top Ge atom; site 1; (*Ge)GeF₃; bond to *Ge (a back bond)", "Si(111), with one F on each top Si atom; site 1; (*Si)SiF₃; bond to *Si (a back bond)"], "about": "Plane-wave PAW DFT on slabs in VASP 6.6.1, with no zero-point terms. A learned potential proposed the structures, r²SCAN+rVV10 converged them, and any other method is a single point on those. Where 17 saddles from the same search were set against experiments, mostly for small molecules on silicon and metals, r²SCAN+rVV10's energy from the gas was off by 0.38 eV on average (70% of their mean size), and too low in 16. Against seven measured activation energies of eliminations from silanes, halodisilanes and germanes in the gas, r²SCAN+rVV10 with zero-point terms was off by 0.18 eV on average (8%), and missed our mark on the changes between like reactions (0.28 eV off, or about 100% of their mean size). On those molecules ωB97M-V (7%) and CCSD(T) (5%) met our marks. The highest step of one atom's removal didn't predict the measured activation energies of eight whole etches of Si and SiO₂, and missed our mark. Three of those, all by halogens or their atoms, had a stage for which no path to a stable product was found, and the other five were off by 0.8 eV on average (about 80%). These checks, and any counts of repeated searches, are from calculations in our DFT code, another code. The quickest 26 of 28 steps that were searched afresh in both codes had the same sort of outcome, though in one a search found only a part of the path. Their r²SCAN+rVV10 barriers and other energies differed by a mean 0.018 eV (under 2%), and by at most 0.05 eV but for two reaction energies (0.13 and 0.28 eV), whose searches probably found different products. The other 2 weren't compared. RPBE has no dispersion term, so can put a state that dispersion binds, as it does a large adsorbed molecule, far too high. The methods' agreement is therefore also counted without it."}], "members": [{"member": "Ge(100)-(2×1), with one F on each dimer atom; site 1; (*Ge)GeF₃; bond to *Ge (a back bond)", "note": "Only a later part of the step has a saddle. Earlier steps left its group in a pit, and the value includes the relief of any strain there."}, {"member": "Ge(110), with one F on each top Ge atom; site 1; (*Ge)GeF₃; bond to *Ge (a back bond)", "note": "Its own record lists a doubt. Its path starts after some of the surface's atoms have changed their bonds, whose barrier wasn't calculated. Earlier steps left its group in a pit, and the value includes the relief of any strain there.", "r²SCAN+rVV10": 0.16, "HSE06-D3(BJ)": 0.39, "rev-vdW-DF2": 0.19, "RPBE": 0.52, "ωB97M-V on a cluster": 0.39}, {"member": "Ge(111), with one F on each top Ge atom; site 1; (*Ge)GeF₃; bond to *Ge (a back bond)", "note": "Its own record lists a doubt. In the surface before the step F76 lies 2.4 Å under Ge46, where it may not get directly from the gas. Earlier steps left its group in a pit, and the value includes the relief of any strain there.", "r²SCAN+rVV10": 0.09, "HSE06-D3(BJ)": 0.23, "rev-vdW-DF2": 0.16, "RPBE": 0.45}, {"member": "Si(100)-(2×1), with one F on each dimer atom; site 1; (*Si)SiF₃; bond to *Si (a back bond)", "note": "Only a later part of the step has a saddle. Earlier steps left its group in a pit, and the value includes the relief of any strain there."}, {"member": "Si(110), with one F on each top Si atom; site 1; (*Si)SiF₃; bond to *Si (a back bond)", "note": "Earlier steps left its group in a pit, and the value includes the relief of any strain there.", "r²SCAN+rVV10": 0.6, "CCSD(T) on a cluster": 0.77, "HSE06-D3(BJ)": 0.67, "rev-vdW-DF2": 0.65, "RPBE": 1.24, "ωB97M-V on a cluster": 0.66}, {"member": "Si(111), with one F on each top Si atom; site 1; (*Si)SiF₃; bond to *Si (a back bond)", "note": "Its own record lists a doubt. In the surface before the step F74 lies 2.4 Å under Si46, where it may not get directly from the gas. Earlier steps left its group in a pit, and the value includes the relief of any strain there.", "r²SCAN+rVV10": 0.14, "HSE06-D3(BJ)": 0.19, "rev-vdW-DF2": 0.13, "RPBE": 0.73}], "agreement": {"margin": 0.03, "all methods but RPBE and ωB97M-V on a cluster and CCSD(T) on a cluster": {"on_each_member's_sign": {"agree": 4, "disagree": 0}, "on_each_pair's_order": {"agree": 3, "disagree": 1, "too_close_to_tell": 2}}, "all methods": {"on_each_member's_sign": {"agree": 4, "disagree": 0}, "on_each_pair's_order": {"agree": 3, "disagree": 2, "too_close_to_tell": 1}}, "HSE06-D3(BJ) against r²SCAN+rVV10": {"on_each_member's_sign": {"agree": 4, "disagree": 0}, "on_each_pair's_order": {"agree": 4, "disagree": 1, "too_close_to_tell": 1}, "mean_difference": 0.123, "mean_absolute_difference_as_percent_of_the_mean_size": 49.5, "mean_absolute_difference_in_changes_between_members_as_percent_of_their_mean_size": 39.4}, "rev-vdW-DF2 against r²SCAN+rVV10": {"on_each_member's_sign": {"agree": 4, "disagree": 0}, "on_each_pair's_order": {"agree": 3, "disagree": 0, "too_close_to_tell": 3}, "mean_difference": 0.035, "mean_absolute_difference_as_percent_of_the_mean_size": 16.2, "mean_absolute_difference_in_changes_between_members_as_percent_of_their_mean_size": 16.8}, "RPBE against r²SCAN+rVV10": {"on_each_member's_sign": {"agree": 4, "disagree": 0}, "on_each_pair's_order": {"agree": 5, "disagree": 0, "too_close_to_tell": 1}, "mean_difference": 0.487, "mean_absolute_difference_as_percent_of_the_mean_size": 197.0, "mean_absolute_difference_in_changes_between_members_as_percent_of_their_mean_size": 69.0}, "ωB97M-V on a cluster against r²SCAN+rVV10": {"on_each_member's_sign": {"agree": 2, "disagree": 0}, "on_each_pair's_order": {"agree": 1, "disagree": 0}, "mean_difference": 0.145, "mean_absolute_difference_as_percent_of_the_mean_size": 38.2, "mean_absolute_difference_in_changes_between_members_as_percent_of_their_mean_size": 38.6}}}, {"quantity": "the adsorption energy, in eV", "methods_and_checks": [{"for": ["Ge(100)-(2×1), with one F on each dimer atom; site 1; (*Ge)GeF₃; bond to *Ge (a back bond)", "Ge(110), with one F on each top Ge atom; site 1; (*Ge)GeF₃; bond to *Ge (a back bond)", "Si(100)-(2×1), with one F on each dimer atom; site 1; (*Si)SiF₃; bond to *Si (a back bond)", "Si(110), with one F on each top Si atom; site 1; (*Si)SiF₃; bond to *Si (a back bond)"], "about": "Plane-wave PAW DFT on slabs in VASP 6.6.1, with no zero-point terms. A learned potential proposed the structures, r²SCAN+rVV10 converged them, and any other method is a single point on those. Where 17 saddles from the same search were set against experiments, mostly for small molecules on silicon and metals, r²SCAN+rVV10's energy from the gas was off by 0.38 eV on average (70% of their mean size), and too low in 16. Against seven measured activation energies of eliminations from silanes, halodisilanes and germanes in the gas, r²SCAN+rVV10 with zero-point terms was off by 0.18 eV on average (8%), and missed our mark on the changes between like reactions (0.28 eV off, or about 100% of their mean size). On those molecules ωB97M-V (7%) and CCSD(T) (5%) met our marks. The highest step of one atom's removal didn't predict the measured activation energies of eight whole etches of Si and SiO₂, and missed our mark. Three of those, all by halogens or their atoms, had a stage for which no path to a stable product was found, and the other five were off by 0.8 eV on average (about 80%). These checks, and any counts of repeated searches, are from calculations in our DFT code, another code. The quickest 26 of 28 steps that were searched afresh in both codes had the same sort of outcome, though in one a search found only a part of the path. Their r²SCAN+rVV10 barriers and other energies differed by a mean 0.018 eV (under 2%), and by at most 0.05 eV but for two reaction energies (0.13 and 0.28 eV), whose searches probably found different products. The other 2 weren't compared. RPBE has no dispersion term, so can put a state that dispersion binds, as it does a large adsorbed molecule, far too high. The methods' agreement is therefore also counted without it. A value “on a cluster” is a hybrid's on the slab, corrected to the named method on a cluster that is cut from it, and so isn't independent of that hybrid's."}, {"for": ["Ge(111), with one F on each top Ge atom; site 1; (*Ge)GeF₃; bond to *Ge (a back bond)", "Si(111), with one F on each top Si atom; site 1; (*Si)SiF₃; bond to *Si (a back bond)"], "about": "Plane-wave PAW DFT on slabs in VASP 6.6.1, with no zero-point terms. A learned potential proposed the structures, r²SCAN+rVV10 converged them, and any other method is a single point on those. Where 17 saddles from the same search were set against experiments, mostly for small molecules on silicon and metals, r²SCAN+rVV10's energy from the gas was off by 0.38 eV on average (70% of their mean size), and too low in 16. Against seven measured activation energies of eliminations from silanes, halodisilanes and germanes in the gas, r²SCAN+rVV10 with zero-point terms was off by 0.18 eV on average (8%), and missed our mark on the changes between like reactions (0.28 eV off, or about 100% of their mean size). On those molecules ωB97M-V (7%) and CCSD(T) (5%) met our marks. The highest step of one atom's removal didn't predict the measured activation energies of eight whole etches of Si and SiO₂, and missed our mark. Three of those, all by halogens or their atoms, had a stage for which no path to a stable product was found, and the other five were off by 0.8 eV on average (about 80%). These checks, and any counts of repeated searches, are from calculations in our DFT code, another code. The quickest 26 of 28 steps that were searched afresh in both codes had the same sort of outcome, though in one a search found only a part of the path. Their r²SCAN+rVV10 barriers and other energies differed by a mean 0.018 eV (under 2%), and by at most 0.05 eV but for two reaction energies (0.13 and 0.28 eV), whose searches probably found different products. The other 2 weren't compared. RPBE has no dispersion term, so can put a state that dispersion binds, as it does a large adsorbed molecule, far too high. The methods' agreement is therefore also counted without it."}], "members": [{"member": "Ge(100)-(2×1), with one F on each dimer atom; site 1; (*Ge)GeF₃; bond to *Ge (a back bond)", "note": "Its own record lists a doubt. Its path starts with one bond already parted, for which no saddle was located. Earlier steps left its group in a pit, and the value includes the relief of any strain there.", "r²SCAN+rVV10": -0.96, "HSE06-D3(BJ)": -0.82, "rev-vdW-DF2": -0.88, "RPBE": -0.38, "ωB97M-V on a cluster": -0.86}, {"member": "Ge(110), with one F on each top Ge atom; site 1; (*Ge)GeF₃; bond to *Ge (a back bond)", "note": "Its own record lists a doubt. Its path starts after some of the surface's atoms have changed their bonds, whose barrier wasn't calculated. Earlier steps left its group in a pit, and the value includes the relief of any strain there.", "r²SCAN+rVV10": -0.81, "HSE06-D3(BJ)": -0.61, "rev-vdW-DF2": -0.64, "RPBE": 0.05, "ωB97M-V on a cluster": -0.67}, {"member": "Ge(111), with one F on each top Ge atom; site 1; (*Ge)GeF₃; bond to *Ge (a back bond)", "note": "Its own record lists a doubt. In the surface before the step F76 lies 2.4 Å under Ge46, where it may not get directly from the gas. Earlier steps left its group in a pit, and the value includes the relief of any strain there.", "r²SCAN+rVV10": -0.86, "HSE06-D3(BJ)": -0.61, "rev-vdW-DF2": -0.68, "RPBE": -0.03}, {"member": "Si(100)-(2×1), with one F on each dimer atom; site 1; (*Si)SiF₃; bond to *Si (a back bond)", "note": "Its own record lists a doubt. Its path starts with one bond already parted, for which no saddle was located. Earlier steps left its group in a pit, and the value includes the relief of any strain there.", "r²SCAN+rVV10": -0.42, "CCSD(T) on a cluster": -0.3, "HSE06-D3(BJ)": -0.32, "rev-vdW-DF2": -0.34, "RPBE": 0.12, "ωB97M-V on a cluster": -0.33}, {"member": "Si(110), with one F on each top Si atom; site 1; (*Si)SiF₃; bond to *Si (a back bond)", "note": "Earlier steps left its group in a pit, and the value includes the relief of any strain there.", "r²SCAN+rVV10": -0.25, "CCSD(T) on a cluster": -0.21, "HSE06-D3(BJ)": -0.2, "rev-vdW-DF2": -0.2, "RPBE": 0.02, "ωB97M-V on a cluster": -0.23}, {"member": "Si(111), with one F on each top Si atom; site 1; (*Si)SiF₃; bond to *Si (a back bond)", "note": "Its own record lists a doubt. In the surface before the step F74 lies 2.4 Å under Si46, where it may not get directly from the gas. Earlier steps left its group in a pit, and the value includes the relief of any strain there.", "r²SCAN+rVV10": -0.45, "HSE06-D3(BJ)": -0.31, "rev-vdW-DF2": -0.37, "RPBE": 0.15}], "agreement": {"margin": 0.03, "all methods but RPBE and ωB97M-V on a cluster and CCSD(T) on a cluster": {"on_each_member's_sign": {"agree": 6, "disagree": 0}, "on_each_pair's_order": {"agree": 13, "disagree": 0, "too_close_to_tell": 2}}, "all methods": {"on_each_member's_sign": {"agree": 1, "disagree": 3, "too_close_to_tell": 2}, "on_each_pair's_order": {"agree": 10, "disagree": 2, "too_close_to_tell": 3}}, "HSE06-D3(BJ) against r²SCAN+rVV10": {"on_each_member's_sign": {"agree": 6, "disagree": 0}, "on_each_pair's_order": {"agree": 13, "disagree": 0, "too_close_to_tell": 2}, "mean_difference": 0.147, "mean_absolute_difference_as_percent_of_the_mean_size": 23.5, "mean_absolute_difference_in_changes_between_members_as_percent_of_their_mean_size": 24.9}, "rev-vdW-DF2 against r²SCAN+rVV10": {"on_each_member's_sign": {"agree": 6, "disagree": 0}, "on_each_pair's_order": {"agree": 14, "disagree": 0, "too_close_to_tell": 1}, "mean_difference": 0.107, "mean_absolute_difference_as_percent_of_the_mean_size": 17.1, "mean_absolute_difference_in_changes_between_members_as_percent_of_their_mean_size": 17.6}, "RPBE against r²SCAN+rVV10": {"on_each_member's_sign": {"agree": 1, "disagree": 3, "too_close_to_tell": 2}, "on_each_pair's_order": {"agree": 11, "disagree": 2, "too_close_to_tell": 2}, "mean_difference": 0.613, "mean_absolute_difference_as_percent_of_the_mean_size": 98.1, "mean_absolute_difference_in_changes_between_members_as_percent_of_their_mean_size": 73.4}, "ωB97M-V on a cluster against r²SCAN+rVV10": {"on_each_member's_sign": {"agree": 4, "disagree": 0}, "on_each_pair's_order": {"agree": 6, "disagree": 0}, "mean_difference": 0.0875, "mean_absolute_difference_as_percent_of_the_mean_size": 14.3, "mean_absolute_difference_in_changes_between_members_as_percent_of_their_mean_size": 14.7}, "CCSD(T) on a cluster against r²SCAN+rVV10": {"on_each_member's_sign": {"agree": 2, "disagree": 0}, "on_each_pair's_order": {"agree": 1, "disagree": 0}, "mean_difference": 0.08, "mean_absolute_difference_as_percent_of_the_mean_size": 23.9, "mean_absolute_difference_in_changes_between_members_as_percent_of_their_mean_size": 47.1}}}, {"quantity": "the reaction energy, in eV", "methods_and_checks": [{"for": ["Ge(100)-(2×1), with one F on each dimer atom; site 1; (*Ge)GeF₃; bond to *Ge (a back bond)", "Ge(110), with one F on each top Ge atom; site 1; (*Ge)GeF₃; bond to *Ge (a back bond)", "Si(100)-(2×1), with one F on each dimer atom; site 1; (*Si)SiF₃; bond to *Si (a back bond)", "Si(110), with one F on each top Si atom; site 1; (*Si)SiF₃; bond to *Si (a back bond)"], "about": "Plane-wave PAW DFT on slabs in VASP 6.6.1, with no zero-point terms. A learned potential proposed the structures, r²SCAN+rVV10 converged them, and any other method is a single point on those. Where 17 saddles from the same search were set against experiments, mostly for small molecules on silicon and metals, r²SCAN+rVV10's energy from the gas was off by 0.38 eV on average (70% of their mean size), and too low in 16. Against seven measured activation energies of eliminations from silanes, halodisilanes and germanes in the gas, r²SCAN+rVV10 with zero-point terms was off by 0.18 eV on average (8%), and missed our mark on the changes between like reactions (0.28 eV off, or about 100% of their mean size). On those molecules ωB97M-V (7%) and CCSD(T) (5%) met our marks. The highest step of one atom's removal didn't predict the measured activation energies of eight whole etches of Si and SiO₂, and missed our mark. Three of those, all by halogens or their atoms, had a stage for which no path to a stable product was found, and the other five were off by 0.8 eV on average (about 80%). These checks, and any counts of repeated searches, are from calculations in our DFT code, another code. The quickest 26 of 28 steps that were searched afresh in both codes had the same sort of outcome, though in one a search found only a part of the path. Their r²SCAN+rVV10 barriers and other energies differed by a mean 0.018 eV (under 2%), and by at most 0.05 eV but for two reaction energies (0.13 and 0.28 eV), whose searches probably found different products. The other 2 weren't compared. RPBE has no dispersion term, so can put a state that dispersion binds, as it does a large adsorbed molecule, far too high. The methods' agreement is therefore also counted without it. A value “on a cluster” is a hybrid's on the slab, corrected to the named method on a cluster that is cut from it, and so isn't independent of that hybrid's."}, {"for": ["Ge(111), with one F on each top Ge atom; site 1; (*Ge)GeF₃; bond to *Ge (a back bond)", "Si(111), with one F on each top Si atom; site 1; (*Si)SiF₃; bond to *Si (a back bond)"], "about": "Plane-wave PAW DFT on slabs in VASP 6.6.1, with no zero-point terms. A learned potential proposed the structures, r²SCAN+rVV10 converged them, and any other method is a single point on those. Where 17 saddles from the same search were set against experiments, mostly for small molecules on silicon and metals, r²SCAN+rVV10's energy from the gas was off by 0.38 eV on average (70% of their mean size), and too low in 16. Against seven measured activation energies of eliminations from silanes, halodisilanes and germanes in the gas, r²SCAN+rVV10 with zero-point terms was off by 0.18 eV on average (8%), and missed our mark on the changes between like reactions (0.28 eV off, or about 100% of their mean size). On those molecules ωB97M-V (7%) and CCSD(T) (5%) met our marks. The highest step of one atom's removal didn't predict the measured activation energies of eight whole etches of Si and SiO₂, and missed our mark. Three of those, all by halogens or their atoms, had a stage for which no path to a stable product was found, and the other five were off by 0.8 eV on average (about 80%). These checks, and any counts of repeated searches, are from calculations in our DFT code, another code. The quickest 26 of 28 steps that were searched afresh in both codes had the same sort of outcome, though in one a search found only a part of the path. Their r²SCAN+rVV10 barriers and other energies differed by a mean 0.018 eV (under 2%), and by at most 0.05 eV but for two reaction energies (0.13 and 0.28 eV), whose searches probably found different products. The other 2 weren't compared. RPBE has no dispersion term, so can put a state that dispersion binds, as it does a large adsorbed molecule, far too high. The methods' agreement is therefore also counted without it."}], "members": [{"member": "Ge(100)-(2×1), with one F on each dimer atom; site 1; (*Ge)GeF₃; bond to *Ge (a back bond)", "note": "Its own record lists a doubt. Earlier steps left its group in a pit, and the value includes the relief of any strain there.", "r²SCAN+rVV10": 0.61, "HSE06-D3(BJ)": 0.43, "rev-vdW-DF2": 0.54, "RPBE": -0.37, "ωB97M-V on a cluster": 0.45}, {"member": "Ge(110), with one F on each top Ge atom; site 1; (*Ge)GeF₃; bond to *Ge (a back bond)", "note": "Its own record lists a doubt. Its path starts after some of the surface's atoms have changed their bonds, whose barrier wasn't calculated. Earlier steps left its group in a pit, and the value includes the relief of any strain there.", "r²SCAN+rVV10": 0.11, "HSE06-D3(BJ)": -0.14, "rev-vdW-DF2": -0.14, "RPBE": -1.32, "ωB97M-V on a cluster": -0.09}, {"member": "Ge(111), with one F on each top Ge atom; site 1; (*Ge)GeF₃; bond to *Ge (a back bond)", "note": "Its own record lists a doubt. In the surface before the step F76 lies 2.4 Å under Ge46, where it may not get directly from the gas. Earlier steps left its group in a pit, and the value includes the relief of any strain there.", "r²SCAN+rVV10": 0.16, "HSE06-D3(BJ)": 0.03, "rev-vdW-DF2": 0.13, "RPBE": -0.62}, {"member": "Si(100)-(2×1), with one F on each dimer atom; site 1; (*Si)SiF₃; bond to *Si (a back bond)", "note": "Its own record lists a doubt. Earlier steps left its group in a pit, and the value includes the relief of any strain there.", "r²SCAN+rVV10": -1.12, "CCSD(T) on a cluster": -1.33, "HSE06-D3(BJ)": -1.1, "rev-vdW-DF2": -1.07, "RPBE": -1.77, "ωB97M-V on a cluster": -1.28}, {"member": "Si(110), with one F on each top Si atom; site 1; (*Si)SiF₃; bond to *Si (a back bond)", "note": "Earlier steps left its group in a pit, and the value includes the relief of any strain there.", "r²SCAN+rVV10": -2.12, "CCSD(T) on a cluster": -2.35, "HSE06-D3(BJ)": -2.13, "rev-vdW-DF2": -2.14, "RPBE": -3.28, "ωB97M-V on a cluster": -2.25}, {"member": "Si(111), with one F on each top Si atom; site 1; (*Si)SiF₃; bond to *Si (a back bond)", "note": "Its own record lists a doubt. In the surface before the step F74 lies 2.4 Å under Si46, where it may not get directly from the gas. Earlier steps left its group in a pit, and the value includes the relief of any strain there.", "r²SCAN+rVV10": -1.53, "HSE06-D3(BJ)": -1.52, "rev-vdW-DF2": -1.46, "RPBE": -2.05}], "agreement": {"margin": 0.03, "all methods but RPBE and ωB97M-V on a cluster and CCSD(T) on a cluster": {"on_each_member's_sign": {"agree": 4, "disagree": 1, "too_close_to_tell": 1}, "on_each_pair's_order": {"agree": 15, "disagree": 0}}, "all methods": {"on_each_member's_sign": {"agree": 3, "disagree": 3}, "on_each_pair's_order": {"agree": 15, "disagree": 0}}, "HSE06-D3(BJ) against r²SCAN+rVV10": {"on_each_member's_sign": {"agree": 4, "disagree": 1, "too_close_to_tell": 1}, "on_each_pair's_order": {"agree": 15, "disagree": 0}, "mean_difference": -0.09, "mean_absolute_difference_as_percent_of_the_mean_size": 10.6, "mean_absolute_difference_in_changes_between_members_as_percent_of_their_mean_size": 10.2}, "rev-vdW-DF2 against r²SCAN+rVV10": {"on_each_member's_sign": {"agree": 5, "disagree": 1}, "on_each_pair's_order": {"agree": 15, "disagree": 0}, "mean_difference": -0.0417, "mean_absolute_difference_as_percent_of_the_mean_size": 8.7, "mean_absolute_difference_in_changes_between_members_as_percent_of_their_mean_size": 9.9}, "RPBE against r²SCAN+rVV10": {"on_each_member's_sign": {"agree": 3, "disagree": 3}, "on_each_pair's_order": {"agree": 15, "disagree": 0}, "mean_difference": -0.92, "mean_absolute_difference_as_percent_of_the_mean_size": 97.7, "mean_absolute_difference_in_changes_between_members_as_percent_of_their_mean_size": 31.5}, "ωB97M-V on a cluster against r²SCAN+rVV10": {"on_each_member's_sign": {"agree": 3, "disagree": 1}, "on_each_pair's_order": {"agree": 6, "disagree": 0}, "mean_difference": -0.162, "mean_absolute_difference_as_percent_of_the_mean_size": 16.4, "mean_absolute_difference_in_changes_between_members_as_percent_of_their_mean_size": 2.2}, "CCSD(T) on a cluster against r²SCAN+rVV10": {"on_each_member's_sign": {"agree": 2, "disagree": 0}, "on_each_pair's_order": {"agree": 1, "disagree": 0}, "mean_difference": -0.22, "mean_absolute_difference_as_percent_of_the_mean_size": 13.6, "mean_absolute_difference_in_changes_between_members_as_percent_of_their_mean_size": 2.0}}}]}